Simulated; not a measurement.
{"formula": "Tl3Sc3PaSe8", "space_group": "R-3m", "property": "band gap", "method": {"name": "HSE06, without phonons or spin–orbit coupling", "program": "dft", "known_error": "We have no test on such magnets, and in our tests on four magnetic dioxides of actinides HSE06 missed the measured gap by 0.3 eV on average."}, "notes": ["Whether the gap is direct is judged in the zone of the magnetic cell, which is twice as large as the crystal's primitive cell and folds its bands.", "Spin–orbit coupling, which is left out, may narrow this gap.", "In our tests on 202 insulators with thallium, it took 0.15 eV off the gap in the median, and up to 1.0.", "HSE06 with spin–orbit coupling isn't set up here for magnets.", "The remaining notes are on the crystal's structure and ground state.", "Few compounds of Pa have been made, so a missing competing phase is likelier than usual.", "A partly filled 5f shell has several states in r²SCAN, and a calculation can end in one that is up to 0.1 eV per atom above the lowest, with another gap and another ranking of the magnetic orders.", "r²SCAN puts the filled 5f levels of protactinium too high and the empty ones too low, so the real gap may be much wider than r²SCAN's.", "The ground state's band edges weren't searched for again with spin–orbit coupling, so its gap with that may be too wide. The ground state's two gaps alone don't show whether spin–orbit coupling has inverted the bands.", "r²SCAN+rVV10 can choose the wrong magnetic order, or give one to a crystal that really has none."], "caution": "The crystal's structure or ground state is in some doubt; see the notes after the results.", "structure": {"cell": {"a": 7.941, "c": 23.009}, "sites": [["Tl", "9d", 0.5, 0, 0.5], ["Sc", "9e", 0.5, 0, 0], ["Pa", "3a", 0, 0, 0], ["Se", "6c", 0, 0, 0.2686], ["Se", "18h", 0.1595, 0.8405, 0.5994]], "relaxed_in": "r²SCAN+rVV10", "starting_structure": "a calculated one from the Alexandria database"}, "values": {"band_gap_eV": 1.4, "gap_type": "indirect", "least_direct_gap_eV": 1.58, "band_gap_with_spin_orbit_eV": null}, "ground_state": {"method": "r²SCAN+rVV10", "program": "dft", "energy_above_hull_meV_per_atom": 21, "band_gap_eV": 0.48, "band_gap_with_spin_orbit_eV": 0.29, "magnetic_order": "antiferromagnetic"}, "notes_on_the_results": {"notes": ["The remaining notes are on the crystal's structure and ground state.", "The ground state's moments on protactinium are the spins alone, without the orbital moments that spin–orbit coupling brings. The real moments on protactinium, and their order, may be quite different, or they may vanish.", "The spins lie 7.9 Å or more apart and hardly couple, so they would be paramagnetic at all but the lowest temperatures."]}, "run_times": {"this_property": ["HSE06 single point with band energies, 2 runs (30 atoms, 12 k-points, bands at 7 k-points, spin-polarised): 28 to 35 min each on 32 vCPUs (Intel Xeon).", "PBEsol+U single point, 2 runs (30 atoms, 4 k-points, spin-polarised): 57 s to 13 min each on 4 vCPUs (Intel Xeon).", "PBEsol+U search for the lowest filling of the orbitals (30 atoms, 4 k-points, spin-polarised, light settings): 2.5 min on 4 vCPUs (Intel Xeon).", "Together these used 34 vCPU-hours."]}}